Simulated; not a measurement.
{"formula": "ZrS2", "space_group": "P-3m1", "property": "point defect", "of": {"defect": "Sc on Zr's site"}, "method": {"name": "HSE06 supercell at one k-point, with the atoms held where r²SCAN+rVV10 left them after a search in PBEsol, and corrected for its size", "program": "VASP 6.6.1, with our DFT code for the band gap and the permittivities, and pydefect 0.10.1 for the correction"}, "notes": ["Charges from +1 to −1 were calculated, in a supercell of 54 atoms whose images lie 11.0 Å apart. There, at one mean-value k-point, away from Γ, VASP relaxed nine defect structures with PBEsol, and then, with r²SCAN+rVV10, the best at each charge that the defect held. A relaxation stops, often at its first step in the second functional, once it is predicted to gain under 4 meV more in the first or 8 meV in the second, and that gain is counted. One that runs out of steps may have up to 50 meV left. The size correction (after Kumagai and Oba) uses a static permittivity of 6 to 43 by axis.", "Where Sc has a partly filled d or f shell, its levels are less sure, since its structures and spins come from semilocal functionals, and a hybrid too can misplace such a shell.", "Only the nearest neighbours are listed, so longer bonds may be left out.", "A shallow level's depth isn't the hybrid's own, since the model takes its mass and permittivity from the study in r²SCAN.", "The remaining notes are on the crystal's structure and ground state.", "A crystal with this formula and space group has been made, but this one began from another, predicted structure, and needn't have the same arrangement of atoms.", "The gap in r²SCAN+rVV10 is typically 20 to 30% too narrow, by our tests."], "caution": "Some of these results are doubtful; see the notes after them.", "values": {"host_band_gap_eV": 1.68, "stable_charges": [0, -1], "transition_levels": [{"charges": "0/-1", "above_valence_band_eV": 0.02, "below_conduction_band_eV": 1.65, "kind": "shallow acceptor"}]}, "structure": {"cell": {"a": 3.674, "c": 5.862}, "sites": [["Zr", "1a", 0, 0, 0], ["S", "2d", "1/3", "2/3", 0.2461]], "relaxed_in": "r²SCAN+rVV10", "starting_structure": "a guess, made by putting other elements into another crystal's structure, and relaxing or resizing it with learned potentials"}, "ground_state": {"method": "r²SCAN+rVV10", "program": "our DFT code", "energy_above_hull_meV_per_atom": 0, "magnetic_order": "none"}, "notes_on_the_results": {"notes": ["VASP then ran HSE06 on three of the defect's structures and on the perfect cell, with the atoms held. Those are the states that were stable in r²SCAN or might become so, with any other spin that lay lowest in PBEsol but that neither of the two could hold, and the hybrid hasn't tested any other charge. The valence-band top is the perfect cell's highest level, moved by r²SCAN's step from its k-point to the true top, and the gap of 1.7 eV is HSE06's by our DFT code.", "As the Fermi level rises through the gap, the defect's charge goes from 0 to −1. (0/−1) is shallow: no deeper state of its hole was found, and a hydrogen-like model with a calculated band mass of 0.81 free-electron masses binds it by roughly 0.023 eV. No positive state was found to be stable in the gap (though the crossing (+1/−1) lies only 0.02 eV inside the valence band).", "Counting from the valence-band top, the study from r²SCAN+rVV10's energies, in the same gap, has (0/−1) shallow, about 0.023 eV from the valence-band top by a hydrogen-like model.", "At a charge of −1, it has 6 S at 2.58 Å, where Zr had 6 S at 2.57 Å.", "In HSE06 some of the charge is in a band at a charge of 0, so that state is left out.", "These further numbers aren't settled. A state at a charge of 0 isn't counted, since some of the charge is in a band. If it is counted, then by HSE06's own states, at +1, 0 and −1, (0/−1) lies 0.02 eV above the valence-band top. The energy of so spread a hole depends on the cell. At its one k-point, the perfect crystal's highest filled level lies 0.19 eV below the valence-band top, and the hole gains up to 0.11 eV by exchange with itself.", "The remaining notes are on the crystal's structure and ground state.", "The crystal's relaxation began in space group P-3m1 with 9 atoms in the primitive cell, and ended within 0.03 Å of a smaller cell in that group."], "on_the_method": {"known_error": "Only two deep acceptors' levels were checked, which were 0.06 and 0.13 eV deeper than measured."}}, "run_times": {"this_property": ["Our DFT code, r²SCAN single point, 2 runs (3 atoms): 3 s (144 k-points) and 4 s (700 k-points) on 4 vCPUs (AMD EPYC).", "Our DFT code, r²SCAN single point with band energies, 2 runs (3 atoms, 144 k-points): 4 s (bands at 41 k-points) and 6 s (bands at 127 k-points) on 4 vCPUs (AMD EPYC).", "Our DFT code, HSE06 single point with band energies (3 atoms, 288 k-points, bands at 3 k-points): 15 s on 16 vCPUs (Intel Xeon).", "Our DFT code, r²SCAN single point with band energies (3 atoms, 288 k-points, bands at 4 k-points): 4 s on 4 vCPUs (Intel Xeon).", "Our DFT code, r²SCAN DFPT Γ-point phonons, permittivity and Born charges with their ground state (3 atoms, 288 k-points, further k-points of its own for the field's response): 17 s on 4 vCPUs (Intel Xeon).", "pydefect, finite-size charge corrections, 14 runs: 2 to 4 s each on 4 vCPUs, summing to 32 s.", "Its runs, timed or not, include those on the perfect crystal, and the semilocal search for the defect's structures."]}}